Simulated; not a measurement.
{"formula": "Sr2MgSbAs", "space_group": "Cmc2_1", "property": "Seebeck coefficient against doping and temperature", "of": {"carriers": "electrons"}, "method": {"name": "Boltzmann equation at a constant relaxation time, on HSE06's bands with spin–orbit coupling, as our own script fitted them to its levels and r²SCAN's", "program": "The DFT code and BoltzTraP2 26.3.1", "known_error": "In our only tests with gaps over 1 eV in r²SCAN, on three oxides and TiCoSb, whose gaps reach 2.2 eV, it fell short of all 14 measured coefficients, typically by a third. Our checks add no k-points between the lines that a note describes, so a value can occasionally be off by several times what they show, above all where many bands cross near an edge, as in a supercell."}, "notes": ["Each mass is that of one parabolic band with as many electrons and the same conductivity or Seebeck coefficient.", "The values without an axis are for grains of all orientations side by side.", "While one sign of carrier conducts, the coefficient depends on how the relaxation time changes with energy, and not on its length. The second set of values has scattering in proportion to the density of states, which in doped crystals missed measurements by more, nearly always falling short, and sometimes had the wrong sign.", "Doping only moves the Fermi level in the static crystal's bands, which is crude at 10²¹ per cm³. Phonon drag and polarons are left out, and whether the crystal can be so doped or so heated isn't calculated.", "The remaining notes are on the crystal's structure and ground state.", "The gap in r²SCAN+rVV10 is typically 20 to 30% too narrow, by our tests."], "structure": {"cell": {"a": 4.555, "b": 17.025, "c": 8.041}, "sites": [["Sr", "4a", 0, 0.0393, 0], ["Sr", "4a", 0, 0.2129, 0.3603], ["Mg", "4a", 0, 0.403, 0.1572], ["Sb", "4a", 0, 0.4332, 0.7966], ["As", "4a", 0, 0.1697, 0.7377]], "relaxed_in": "r²SCAN+rVV10", "starting_structure": "a calculated one from the Open Quantum Materials Database"}, "values": {"net_doping_per_cm3": [1e+18, 1e+19, 1e+20, 1e+21], "seebeck_coefficient_microvolt_per_K": {"300 K": [-406, -219, -79, -30], "600 K": [-509, -314, -142, -58], "900 K": [-574, -378, -196, -82]}, "seebeck_coefficient_with_scattering_by_density_of_states_microvolt_per_K": {"300 K": [-345, -160, -41, 6], "600 K": [-440, -246, -83, 4], "900 K": [-497, -301, -120, -3]}, "seebeck_coefficient_by_axis_microvolt_per_K": {"a": {"300 K": [-404, -216, -79, -27], "600 K": [-508, -313, -143, -51], "900 K": [-573, -377, -195, -74]}, "b": {"300 K": [-398, -208, -41, -41], "600 K": [-475, -279, -97, -86], "900 K": [-536, -340, -163, -118]}, "c": {"300 K": [-423, -237, -93, -39], "600 K": [-530, -334, -152, -71], "900 K": [-590, -393, -206, -98]}}, "conductivity_over_relaxation_time_1e18_per_ohm_m_s": {"300 K": [0.083, 0.82, 7.5, 43], "600 K": [0.076, 0.75, 6.9, 42], "900 K": [0.067, 0.66, 6.1, 40]}, "conductivity_over_relaxation_time_by_axis_1e18_per_ohm_m_s": {"a": {"300 K": [0.18, 1.8, 16, 93], "600 K": [0.16, 1.6, 15, 89], "900 K": [0.14, 1.4, 13, 83]}, "b": {"300 K": [0.026, 0.26, 1.8, 6.4], "600 K": [0.02, 0.2, 1.4, 6.5], "900 K": [0.015, 0.15, 1.2, 6.7]}, "c": {"300 K": [0.042, 0.42, 5.0, 30], "600 K": [0.045, 0.45, 4.6, 30], "900 K": [0.043, 0.43, 4.2, 30]}}, "undoped_seebeck_coefficient_microvolt_per_K": {"600 K": -401, "900 K": -292}, "undoped_seebeck_coefficient_with_scattering_by_density_of_states_microvolt_per_K": {"600 K": -719, "900 K": -513}, "undoped_seebeck_coefficient_by_axis_microvolt_per_K": {"a": {"600 K": -418, "900 K": -303}, "b": {"600 K": -123, "900 K": 4}, "c": {"600 K": -495, "900 K": -390}}, "undoped_conductivity_over_relaxation_time_1e18_per_ohm_m_s": {"600 K": 1e-05, "900 K": 0.0015}, "undoped_conductivity_over_relaxation_time_by_axis_1e18_per_ohm_m_s": {"a": {"600 K": 2.1e-05, "900 K": 0.0031}, "b": {"600 K": 3.2e-06, "900 K": 0.00042}, "c": {"600 K": 5.7e-06, "900 K": 0.00089}}, "undoped_carriers_of_each_sign_per_cm3": {"600 K": 88000000000000.0, "900 K": 1.5e+16}, "fermi_level_above_the_conduction_band_bottom_eV": {"300 K": [-0.05, 0.02, 0.14, 0.43], "600 K": [-0.17, -0.05, 0.11, 0.42], "900 K": [-0.32, -0.13, 0.07, 0.4]}, "conductivity_mass_in_electron_masses": {"300 K": [0.34, 0.35, 0.38, 0.65], "600 K": [0.37, 0.38, 0.41, 0.67], "900 K": [0.42, 0.43, 0.46, 0.71]}, "seebeck_mass_in_electron_masses": {"300 K": [0.51, 0.52, 0.59, 1.0], "600 K": [0.57, 0.57, 0.61, 0.98], "900 K": [0.62, 0.63, 0.66, 0.96]}, "highest_power_factor_over_relaxation_time_1e10_W_per_m_K2_s": {"300 K": 5.1, "600 K": 14, "900 K": 28}, "doping_at_that_power_factor_per_cm3": {"300 K": 5e+19, "600 K": 8e+20, "900 K": 7e+20}, "seebeck_coefficient_at_that_power_factor_microvolt_per_K": {"300 K": -114, "600 K": -63, "900 K": -97}, "with_a_coefficient_of_at_least_100_microvolt_per_K": {"highest_power_factor_over_relaxation_time_1e10_W_per_m_K2_s": {"600 K": 14, "900 K": 28}, "doping_at_that_power_factor_per_cm3": {"600 K": 1e+20, "900 K": 6e+20}, "seebeck_coefficient_at_that_power_factor_microvolt_per_K": {"600 K": -137, "900 K": -100}}, "gap_of_these_bands_eV": 1.34}, "ground_state": {"method": "r²SCAN+rVV10", "program": "dft", "energy_above_hull_meV_per_atom": 5, "magnetic_order": "none"}, "notes_on_the_results": {"notes": ["The bands are r²SCAN's, corrected by a fit to HSE06's own levels at 40 k-points. Near the edges the fit misses a point that is left out of it by about 5 meV, on average.", "The bands have a gap of 1.34 eV, against a gap of 1.16 eV in r²SCAN with spin–orbit coupling.", "Within 0.3 eV of their bottom, the conduction bands have minima at the zone-boundary point k = (0, 1, 0) (one valley) and at Γ (one valley, 0.07 eV higher). Here k is in the reciprocal axes of the conventional cell. Valleys with a barrier of under 15 meV between them count as one. Where two bands cross, the interpolation can make the crossing look like a valley.", "The sums count the calculated bands' states within 1.2 eV of the band edges, with BoltzTraP2's limit on the Fermi function's argument (fd._FD_XMAX) set to 60. For the second set, our script finds the mean squared velocity at each energy in bins of 0.005 meV, on up to eight randomly shifted k-meshes.", "BoltzTraP2 interpolated the bands from 407 k-points that symmetry leaves distinct, and misses further points near the edges by about 1 meV. The crystal's lattice planes lie up to 8.5 Å apart, so each k-point near a band edge was put on a line of 16 across the zone, at right angles to those planes. As a check, the sums were repeated with lines of half as many, and with a Fourier series that is smoother from one line to the next, each time with other random shifts. That changes the given tables of Seebeck coefficients and conductivities by 3% or less, with a coefficient's size taken as at least 86 μV/K and at most 500.", "The undoped values hang on the gap, and the coefficient above all on the assumption that electrons and holes have the same relaxation time. At 600 and 900 K they hold only for a perfect crystal, since a real one's defects can outnumber so few carriers. At 300 K so few carriers cross the gap that they aren't given.", "The highest power factor is sought among the dopings of 10¹⁷ to 10²¹ per cm³ that give the coefficient the carriers' own sign, and leave the Fermi level within 0.5 eV of the gap. At 600 and 900 K its coefficient is under 100 μV/K in size, so the carriers' own conduction of heat would leave a poor thermoelectric."]}, "run_times": {"this_property": ["r²SCAN single point, 2 runs (10 atoms): 10 s (45 k-points) and 23 s (144 k-points) on 4 vCPUs (AMD EPYC).", "r²SCAN single point with band energies, 2 runs (10 atoms, 45 k-points): 16 s (bands at 17 k-points) and 68 s (bands at 62 k-points) on 4 vCPUs (AMD EPYC).", "r²SCAN+SOC single point with band energies, 7 runs (10 atoms, 45 k-points): from 14 s (bands at 6 k-points) to 45 s (bands at 79 k-points) on 16 vCPUs (AMD EPYC), summing to 3.0 min.", "Gaussian-process model of a hybrid's correction to the bands, 3 runs: 2 s each on 4 vCPUs (AMD EPYC), summing to 6 s.", "HSE06+SOC single point with band energies, 2 runs (10 atoms, 10 k-points, light settings): 2.9 min (bands at 15 k-points) and 3.1 min (bands at 19 k-points) on 16 vCPUs (AMD EPYC).", "r²SCAN+SOC single point with band energies, 2 runs (10 atoms, 45 k-points): 74 s (bands at 120 k-points) and 76 s (bands at 121 k-points) on 16 vCPUs (Intel Xeon).", "BoltzTraP2, band interpolation and Boltzmann transport, 3 runs (10 atoms, 18 bands): from 20 s to 38 s (both of those: 407 irreducible k-points) on 4 vCPUs (Intel Xeon), summing to 88 s.", "BoltzTraP2, band interpolation and search for valleys (10 atoms, 18 bands, 172 irreducible k-points): 8 s on 4 vCPUs (Intel Xeon).", "Together these used 3.3 vCPU-hours."]}}